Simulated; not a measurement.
{"formula": "Ag2NiGeS4", "space_group": "P1", "property": "magnetic ordering temperature, exchange couplings and magnons", "method": {"name": "r²SCAN fit to collinear orders' energies, with a classical Monte Carlo", "program": "The DFT code and UppASD 6.0.2", "known_error": "On insulators in our tests, it came within a quarter of the measured ordering temperature for 8 of 17, and was mostly too high."}, "notes": ["These values belong to the calculated collinear order, which may well not be the real one, and another order would have others.", "The couplings are from the energies of collinear orders, with the relaxed crystal held. 17 runs were made, in cells of up to 32 atoms. The k-meshes have 36 to 72 points.", "The model leaves out anisotropy, which can hold a collinear order against a small gain.", "The Curie–Weiss temperature is much rougher than an ordering temperature, and can have the wrong sign where couplings compete.", "A coupling's neighbours are the number of such pairs that an atom of its first site has, on average.", "With the same couplings, quantum spins S would have mean-field and Curie–Weiss temperatures (S + 1)/S times as large as these classical ones.", "For Cr, Mn, Fe and Ni, r²SCAN's couplings are about 1.2 to 2.2 times too strong (judging by Alaei et al., arXiv:2504.15764). Classical spins order too low, which partly hides that in the temperature.", "The remaining notes are on the crystal's structure and ground state.", "r²SCAN can choose the wrong magnetic order, or give one to a crystal that really has none."], "caution": "Some of these results are doubtful; see the notes after them.", "values": {"neel_temperature_K": null, "mean_field_temperature_K": null, "curie_weiss_temperature_K": -54, "model_keeps_the_order": false, "magnon_bandwidth_meV": null, "mean_spins_with_what_they_induce_μB": {"Ni": 2.0}, "chief_couplings": [{"pair": "Ni–Ni", "distance_Å": 6.43, "neighbours": 2, "spins": "opposed", "J_meV": -0.3}, {"pair": "Ni–Ni", "distance_Å": 6.51, "neighbours": 2, "spins": "opposed", "J_meV": -2.65}, {"pair": "Ni–Ni", "distance_Å": 6.75, "neighbours": 2, "spins": "parallel", "J_meV": -1.89}, {"pair": "Ni–Ni", "distance_Å": 7.92, "neighbours": 2, "spins": "opposed", "J_meV": -2.13}]}, "structure": {"cell": {"a": 5.57, "b": 5.733, "c": 6.434, "alpha": 65.39, "beta": 65.17, "gamma": 89}, "sites": [["Ag", "1a", 0, 0, 0], ["Ag", "1a", 0.2434, 0.7307, 0.5095], ["Ni", "1a", 0.4709, 0.5103, 0.0043], ["Ge", "1a", 0.7534, 0.2592, 0.4972], ["S", "1a", 0.129, 0.1624, 0.2597], ["S", "1a", 0.4332, 0.8983, 0.7351], ["S", "1a", 0.6402, 0.5928, 0.2361], ["S", "1a", 0.8236, 0.3782, 0.7605]], "relaxed_in": "r²SCAN", "starting_structure": "a calculated one from the Alexandria database"}, "ground_state": {"method": "r²SCAN", "program": "dft", "energy_above_hull_meV_per_atom": 16, "magnetic_order": "antiferromagnetic"}, "notes_on_the_results": {"notes": ["They are fitted to E = −Σ J e·e over pairs of unit vectors, so a positive J favours parallel spins. There are 7 couplings, out to 7.9 Å, which take in those of longer bonds. Of the couplings, 3 are too small to tell from none, and taken as none. The fit misses the energies by 0.40 meV per spin, where those energies span 14 meV per spin. So large a misfit could hide weak couplings that matter, so the results are rough. One of the orders lies 3.4 meV per spin below the calculated order.", "All of one atom's couplings add up to: Ni +6.37 meV. In such a sum each counts as positive where it favours this order. In the model, parallel spins lie 10 meV per spin above this order, with the structure held.", "Cooled in UppASD, the model ends in another collinear order, 3.2 meV per spin below this order. That gain is 50.0% of the cooled state's energy. In that state the Ni–Ni pairs at 6.43 Å that are opposed in this order have a mean cosine of +1.00, and the Ni–Ni pairs at 6.75 Å that are parallel in this order have a mean cosine of −1.00.", "In a classical Monte Carlo (UppASD) the cooled state orders at 33 K, against 49 K in mean field. Since that state isn't the collinear order that was calculated, neither of its temperatures is given as a value. In one direction the order has next to no stiffness, so the Monte Carlo's figure depends much on the shape of the sample that was simulated, and isn't given as a value.", "The remaining notes are on the crystal's structure and ground state.", "The crystal's relaxation began in space group I-4 with 8 atoms in the primitive cell, and didn't keep that symmetry.", "Without a U, the gap in r²SCAN of a compound with moments on an open d shell can be several times too narrow."]}, "run_times": {"this_property": ["r²SCAN single point, 17 runs (spin-polarised): from 25 s to 94 s (both of those: 32 atoms, 36 k-points) on 16 vCPUs (AMD EPYC), summing to 16 min.", "UppASD, classical Heisenberg Monte Carlo temperature scan with the model's ground state (2 spins and 8 couplings per cell, supercells of some thousands of spins): 21 s on 16 vCPUs (Intel Xeon).", "Together these used 4.2 vCPU-hours."]}}